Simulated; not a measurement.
{"formula": "FeSbS", "space_group": "Pbca", "property": "Mössbauer parameters", "of": {"nucleus": "121Sb"}, "method": {"name": "r²SCAN", "program": "dft", "known_error": "In our tests its isomer shifts missed 16 measured ones by 0.5 mm/s on average, and its quadrupole couplings missed 83 measured ones of various elements, three of them Sb's, by 10% in the median."}, "notes": ["The parameters are for atoms at rest. Velocities are for the γ ray of 37.13 keV. The coupling is eQVzz, for the ground level's tabulated quadrupole moment Q of −543 mb (Stone, IAEA, INDC(NDS)-0833, 2021).", "The isomer shift is against InSb, from the density at the nucleus by a straight line that is fitted to the measured shifts of 16 sites. In our tests that line put InSb itself at +0.47 mm/s, and not at zero. How well it ranks similar crystals hasn't been tested.", "Spin–orbit coupling is left out, which can move the gradients at and beside Sb. In our tests it moved some heavy elements' by next to nothing, and Bi's in Bi₂Se₃ by over half."], "caution": "The crystal's structure or ground state is in some doubt; see the notes after the results.", "values": {"sites": {"Sb": {"isomer_shift_mm_per_s": -0.95, "quadrupole_coupling_mm_per_s": -15.61, "Vzz_1e21_V_per_m2": 35.6, "asymmetry": 0.18, "Vzz_axis": "towards a neighbouring S"}}}, "structure": {"cell": {"a": 5.905, "b": 5.927, "c": 11.184}, "sites": [["Fe", "8c", 0.0153, 0.1186, 0.1004], ["Sb", "8c", 0.1244, 0.0046, 0.3198], ["S", "8c", 0.1396, 0.7281, 0.5664]], "relaxed_in": "r²SCAN", "starting_structure": "a guess, made by putting other elements into another crystal's structure, and relaxing or resizing it with learned potentials"}, "ground_state": {"method": "r²SCAN", "program": "dft", "energy_above_hull_meV_per_atom": 127, "magnetic_order": "none"}, "notes_on_the_results": {"notes": ["By Löwdin's projections, Sb's valence shell holds 1.71 s and 3.17 p electrons, of which the p orbital along the axis of Vzz holds 0.82 electrons, and the two across it 1.18 each on average. These counts move charge from anions to cations, so they compare only between sites with like neighbours, and to about 0.03 electron. In our tests such counts followed large changes of a gradient, but not always those of about 10%. In a few test crystals an s electron was worth about −19 mm/s of shift, and a p electron +1.", "The remaining notes are on the crystal's structure and ground state.", "Another structure of this formula, a measured one (COD 9000017) in space group P2_1/c, lies 13 meV per atom below the crystal.", "Without spin–orbit coupling, a narrow gap in r²SCAN of a compound of Sb, Te, Hg or Tl can be too wide as well as too narrow."]}, "run_times": {"this_property": ["r²SCAN single point with electric field gradients (24 atoms, 100 k-points): 10 s on 16 vCPUs (Intel Xeon).", "r²SCAN single point (24 atoms, 100 k-points): 19 s on 16 vCPUs (Intel Xeon).", "Together these used 7.7 vCPU-minutes."]}}